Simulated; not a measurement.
{"material": "TiP on 6H-SiC(000-1)", "family": "contacts to silicon carbide", "design": {"semiconductor": "6H-SiC", "face": "(000-1)", "contact": "TiP"}, "name": "TiP on 6H-SiC(000-1)", "semiconductor": "6H-SiC", "semiconductor_face": "(000-1)", "contact": "TiP", "contact_structure": "relaxed from COD 9008969", "contact_space_group": "P6_3/mmc", "spin": "none, so any magnetic order is left out", "terminating_element": null, "segregated_element": null, "method": "Periodic cells of alternating semiconductor and contact, each with two interfaces and its own orientation of the contact, which takes the strain. The learned potential PET-MAD chose each cell's endings and arrangement. Our DFT code then relaxed all but the semiconductor's middle in r²SCAN (PAW, 480 eV). A barrier joins r²SCAN's Fermi level to the bulk's HSE06 band edges through the electrostatic potential in that middle, with spin–orbit coupling in the valence edge. It is the named face's, and the interface energy is the mean of that face's and the opposite one's. The interface energy is against the bulk semiconductor and the strained contact, whose strain energy is the learned potential's, at the chemical potentials given, which are in the middle of any range that is left free, and against the pure element for any added atoms. That with no reservoir has each cell at the potentials that favour it least, of those that the two crystals allow. A relaxation has settled once its forces are under 0.12 eV/Å and the next step promises under 0.03 eV, or once they are under 0.35 eV/Å and two steps have gained under 0.03 eV.", "check_against_measurements": {"summary": "This method failed its comparison with measurements on such contacts. Against 8 published barriers of cleanly laid or reacted contacts on bare 6H-SiC, it was 0.39 eV off (root mean square), and 0.18 eV too high on average. Seven more, on oxygen-covered 3C-SiC, were 0.71 eV too low. Over all 15, the difference between two contacts was 0.51 eV off, which is worse than the 0.41 eV of predicting none, and had the right sign in only 12 of 23 pairs that differ by 0.2 eV or more. Most compounds, and interface energies, are unchecked. The calculated gaps are 0.11 to 0.14 eV under the measured ones in Hara's thesis (Kyoto University). So these values are this method's, and aren't known to be a real contact's.", "properties": {}}, "notes": ["on this polar face the barrier is rough, as the potential's slope in the semiconductor's middle is followed in a straight line to the face", "every interface is clean and at 0 K; the search lets the outer 3 to 4 Å of each crystal mix, which for a reactive metal can take up most or all of the contact, as that may be only 11 Å thick", "the search is short and can miss the lowest arrangement, and the barriers have no image lowering or band bending", "the k-mesh is shifted to leave out the zone's centre, so states at a band's very edge aren't sampled; a negative barrier means that the Fermi level lies in the band, and its size is rough", "VASP supplied the band edges' small steps from the k-mesh to the true extrema, and the spin–orbit shift", "the search could add or remove outer atoms, so the element that meets the contact needn't be the one that usually ends this face"], "electron_barrier_eV": 1.5, "hole_barrier_eV": 1.41, "hse06_band_gap_eV": 2.91, "interface_energy_J_per_m2": 2.27, "interface_energy_with_no_reservoir_J_per_m2": 2.34, "values_are": "means over the cells", "cells_without_a_result": 0, "barrier_standard_error_eV": 0.19, "barrier_standard_error_is": "from the 0.27 eV by which such a contact's cells usually scatter", "chemical_potentials_against_the_elements_eV": {"Si": -0.36, "C": -0.36, "Ti": -1.32, "P": -1.32}, "cells": [{"contact_face": "(0001)", "contact_strains_percent": [1.6, 1.6], "area_angstrom2": 32.8, "formula": "C36P18Si36Ti18", "electron_barrier_eV": 1.61, "hole_barrier_eV": 1.3, "interface_energy_J_per_m2": 2.16, "rough_electron_barrier_at_the_opposite_face_eV": 0.82, "k_mesh": [6, 6, 1], "largest_force_eV_per_angstrom": 0.051, "relaxation_settled": true, "thickest_mixed_layer_angstrom": 0.0, "contact_atoms": 36, "contact_atoms_over_3.6_angstrom_from_the_semiconductors": 26, "structure_from_the_learned_potential": {"lattice_angstrom": [[6.153, 0.0, 0.0], [3.077, 5.329, 0.0], [-0.499, -2.673, 40.448]], "species": ["P", "P", "P", "Ti", "Ti", "Ti", "P", "P", "P", "Si", "Si", "Si", "Si", "C", "C", "C", "C", "Si", "Si", "Si", "Si", "C", "C", "C", "C", "Si", "Si", "Si", "Si", "C", "C", "C", "C", "Si", "Si", "Si", "Si", "C", "C", "C", "C", "Si", "Si", "Si", "Si", "C", "C", "C", "C", "Si", "Si", "Si", "Si", "C", "C", "C", "C", "Si", "Si", "Si", "Si", "C", "C", "C", "C", "Si", "Si", "Si", "Si", "C", "C", "C", "C", "Si", "Si", "Si", "Si", "C", "C", "C", "C", "Ti", "Ti", "Ti", "P", "P", "P", "Ti", "Ti", "Ti", "P", "P", "P", "Ti", "Ti", "Ti", "P", "P", "P", "Ti", "Ti", "Ti", "P", "P", "P", "Ti", "Ti", "Ti"], "cartesian_positions_angstrom": [[4.078, 0.069, -15.325], [1.093, 1.765, -15.326], [4.053, 3.503, -15.328], [6.15, 3.555, -14.096], [3.076, 5.332, -14.01], [3.079, 1.782, -13.675], [8.03, 3.724, -12.508], [5.364, 1.843, -12.508], [5.064, 5.096, -12.508], [3.077, 1.778, -10.49], [6.066, 1.79, -10.369], [7.726, 4.362, -10.369], [4.668, 4.514, -10.368], [1.509, 0.962, -9.78], [4.57, 0.83, -9.781], [3.152, 3.545, -9.78], [6.153, 3.555, -9.74], [4.594, 0.868, -7.874], [1.531, 0.918, -7.874], [3.105, 3.547, -7.874], [6.154, 3.555, -7.851], [0.0, 0.002, -7.269], [3.056, 0.004, -7.249], [1.551, 2.683, -7.25], [4.624, 2.646, -7.25], [0.001, 0.001, -5.358], [1.544, 2.67, -5.348], [6.148, 5.331, -5.348], [4.618, 2.659, -5.348], [4.615, 0.884, -4.724], [6.154, 3.553, -4.724], [1.536, 0.892, -4.724], [3.082, 3.554, -4.724], [4.615, 0.888, -2.831], [6.153, 3.553, -2.831], [1.538, 0.888, -2.831], [3.077, 3.553, -2.831], [3.077, 1.776, -2.204], [4.615, 4.441, -2.204], [6.153, 1.776, -2.204], [7.692, 4.441, -2.204], [3.077, 1.776, -0.317], [4.615, 4.441, -0.317], [6.153, 1.776, -0.317], [7.692, 4.441, -0.317], [0.0, 0.0, 0.307], [1.538, 2.664, 0.307], [6.153, 5.329, 0.307], [4.615, 2.664, 0.307], [0.0, 0.0, 2.2], [1.538, 2.664, 2.2], [6.153, 5.329, 2.2], [4.615, 2.664, 2.2], [3.077, 1.776, 2.831], [4.615, 4.441, 2.831], [6.153, 1.776, 2.831], [7.692, 4.441, 2.831], [3.075, 1.773, 4.722], [4.614, 4.44, 4.722], [6.155, 1.774, 4.722], [7.691, 4.439, 4.719], [4.616, 0.885, 5.345], [6.153, 3.552, 5.346], [1.538, 0.886, 5.354], [3.076, 3.55, 5.345], [4.617, 0.876, 7.235], [3.067, 3.552, 7.234], [6.159, 3.556, 7.235], [1.538, 0.885, 7.251], [4.614, 2.661, 7.839], [7.687, 2.667, 7.86], [3.073, 5.318, 7.861], [3.084, -0.003, 7.861], [4.615, 2.661, 9.715], [1.53, 2.643, 9.777], [0.022, -0.002, 9.777], [3.067, 0.013, 9.779], [1.54, 0.885, 10.342], [6.148, 3.566, 10.421], [3.066, 3.534, 10.421], [4.637, 0.882, 10.421], [7.702, 4.44, 12.048], [4.629, 2.66, 12.228], [1.549, 0.885, 12.404], [3.572, 4.428, 13.532], [3.621, 0.866, 13.534], [6.684, 2.689, 13.534], [5.637, 0.89, 14.905], [2.586, 2.671, 14.906], [5.656, 4.423, 14.906], [7.703, 4.436, 16.447], [1.55, 0.882, 16.457], [4.627, 2.659, 16.454], [2.575, 2.663, 18.006], [5.654, 4.438, 18.006], [5.652, 0.884, 18.006], [3.601, 4.437, 19.339], [3.601, 0.885, 19.338], [6.678, 2.659, 19.339], [7.703, 4.436, 20.669], [1.552, 0.882, 20.669], [4.628, 2.662, 20.669], [2.576, 2.659, 22.22], [5.652, 4.436, 22.228], [5.652, 0.883, 22.215], [7.736, 4.439, 23.77], [1.53, 0.908, 23.768], [4.617, 2.629, 23.77]]}, "structure_relaxed_in_r2scan": {"lattice_angstrom": [[6.153, 0.0, 0.0], [3.077, 5.329, 0.0], [-0.5, -2.671, 40.412]], "species": ["P", "P", "P", "Ti", "Ti", "Ti", "P", "P", "P", "Si", "Si", "Si", "Si", "C", "C", "C", "C", "Si", "Si", "Si", "Si", "C", "C", "C", "C", "Si", "Si", "Si", "Si", "C", "C", "C", "C", "Si", "Si", "Si", "Si", "C", "C", "C", "C", "Si", "Si", "Si", "Si", "C", "C", "C", "C", "Si", "Si", "Si", "Si", "C", "C", "C", "C", "Si", "Si", "Si", "Si", "C", "C", "C", "C", "Si", "Si", "Si", "Si", "C", "C", "C", "C", "Si", "Si", "Si", "Si", "C", "C", "C", "C", "Ti", "Ti", "Ti", "P", "P", "P", "Ti", "Ti", "Ti", "P", "P", "P", "Ti", "Ti", "Ti", "P", "P", "P", "Ti", "Ti", "Ti", "P", "P", "P", "Ti", "Ti", "Ti"], "cartesian_positions_angstrom": [[4.077, 0.07, -15.309], [1.095, 1.765, -15.31], [4.055, 3.5, -15.309], [6.153, 3.556, -14.064], [3.074, 5.33, -13.969], [3.076, 1.776, -13.674], [8.036, 3.706, -12.498], [5.343, 1.847, -12.498], [5.08, 5.11, -12.498], [3.077, 1.777, -10.518], [6.062, 1.787, -10.37], [7.729, 4.357, -10.37], [4.67, 4.516, -10.37], [1.51, 0.962, -9.779], [4.566, 0.828, -9.778], [3.154, 3.542, -9.779], [6.153, 3.554, -9.737], [4.592, 0.865, -7.879], [1.529, 0.921, -7.879], [3.109, 3.545, -7.879], [6.153, 3.553, -7.857], [0.0, 0.001, -7.264], [3.053, 0.003, -7.245], [1.551, 2.684, -7.246], [4.625, 2.644, -7.245], [-0.0, 0.0, -5.358], [1.544, 2.671, -5.351], [6.145, 5.331, -5.351], [4.618, 2.657, -5.351], [4.613, 0.884, -4.723], [6.153, 3.553, -4.724], [1.535, 0.893, -4.723], [3.082, 3.554, -4.723], [4.615, 0.888, -2.831], [6.153, 3.553, -2.831], [1.538, 0.888, -2.831], [3.077, 3.553, -2.831], [3.077, 1.776, -2.204], [4.615, 4.441, -2.204], [6.153, 1.776, -2.204], [7.692, 4.441, -2.204], [3.077, 1.776, -0.317], [4.615, 4.441, -0.317], [6.153, 1.776, -0.317], [7.692, 4.441, -0.317], [0.0, 0.0, 0.307], [1.538, 2.664, 0.307], [6.153, 5.329, 0.307], [4.615, 2.664, 0.307], [0.0, 0.0, 2.2], [1.538, 2.664, 2.2], [6.153, 5.329, 2.2], [4.615, 2.664, 2.2], [3.077, 1.776, 2.831], [4.615, 4.441, 2.831], [6.153, 1.776, 2.831], [7.692, 4.441, 2.831], [3.077, 1.775, 4.724], [4.615, 4.441, 4.724], [6.155, 1.776, 4.724], [7.692, 4.44, 4.723], [4.616, 0.888, 5.346], [6.153, 3.553, 5.346], [1.539, 0.888, 5.35], [3.077, 3.551, 5.346], [4.618, 0.879, 7.24], [3.069, 3.554, 7.24], [6.16, 3.558, 7.24], [1.539, 0.887, 7.247], [4.616, 2.664, 7.851], [7.688, 2.669, 7.861], [3.075, 5.322, 7.861], [3.084, 0.0, 7.861], [4.615, 2.664, 9.726], [1.534, 2.642, 9.776], [0.023, 0.005, 9.776], [3.063, 0.015, 9.777], [1.54, 0.887, 10.344], [6.152, 3.566, 10.428], [3.067, 3.543, 10.426], [4.631, 0.883, 10.426], [7.694, 4.436, 12.016], [4.628, 2.66, 12.234], [1.548, 0.883, 12.394], [3.569, 4.431, 13.522], [3.618, 0.862, 13.526], [6.686, 2.688, 13.523], [5.635, 0.887, 14.896], [2.581, 2.675, 14.895], [5.658, 4.422, 14.897], [7.701, 4.437, 16.419], [1.549, 0.882, 16.44], [4.625, 2.661, 16.428], [2.572, 2.655, 17.984], [5.651, 4.438, 17.984], [5.657, 0.881, 17.982], [3.6, 4.436, 19.327], [3.602, 0.884, 19.327], [6.676, 2.659, 19.326], [7.703, 4.435, 20.673], [1.549, 0.887, 20.674], [4.625, 2.66, 20.672], [2.576, 2.66, 22.207], [5.651, 4.436, 22.232], [5.652, 0.883, 22.2], [7.743, 4.436, 23.768], [1.529, 0.918, 23.768], [4.608, 2.624, 23.769]]}}, {"contact_face": "(0001)", "contact_strains_percent": [-0.2, -0.2], "area_angstrom2": 73.8, "formula": "C81P55Si81Ti56", "electron_barrier_eV": 1.39, "hole_barrier_eV": 1.52, "interface_energy_J_per_m2": 2.38, "rough_electron_barrier_at_the_opposite_face_eV": 0.66, "k_mesh": [4, 4, 1], "largest_force_eV_per_angstrom": 0.092, "relaxation_settled": true, "thickest_mixed_layer_angstrom": 0.0, "contact_atoms": 111, "contact_atoms_over_3.6_angstrom_from_the_semiconductors": 88, "structure_from_the_learned_potential": {"lattice_angstrom": [[9.23, 0.0, 0.0], [4.615, 7.993, 0.0], [4.042, -0.775, 46.513]], "species": ["P", "P", "P", "P", "P", "P", "P", "Ti", "Ti", "Ti", "Ti", "Ti", "Ti", "Ti", "P", "P", "P", "P", "P", "P", "Si", "Si", "Si", "Si", "Si", "Si", "Si", "Si", "Si", "C", "C", "C", "C", "C", "C", "C", "C", "C", "Si", "Si", "Si", "Si", "Si", "Si", "Si", "Si", "Si", "C", "C", "C", "C", "C", "C", "C", "C", "C", "Si", "Si", "Si", "Si", "Si", "Si", "Si", "Si", "Si", "C", "C", "C", "C", "C", "C", "C", "C", "C", "Si", "Si", "Si", "Si", "Si", "Si", "Si", "Si", "Si", "C", "C", "C", "C", "C", "C", "C", "C", "C", "Si", "Si", "Si", "Si", "Si", "Si", "Si", "Si", "Si", "C", "C", "C", "C", "C", "C", "C", "C", "C", "Si", "Si", "Si", "Si", "Si", "Si", "Si", "Si", "Si", "C", "C", "C", "C", "C", "C", "C", "C", "C", "Si", "Si", "Si", "Si", "Si", "Si", "Si", "Si", "Si", "C", "C", "C", "C", "C", "C", "C", "C", "C", "Si", "Si", "Si", "Si", "Si", "Si", "Si", "Si", "Si", "C", "C", "C", "C", "C", "C", "C", "C", "C", "Si", "Si", "Si", "Si", "Si", "Si", "Si", "Si", "Si", "C", "C", "C", "C", "C", "C", "C", "C", "C", "Ti", "Ti", "Ti", "Ti", "Ti", "Ti", "Ti", "P", "P", "P", "P", "P", "P", "P", "Ti", "Ti", "Ti", "Ti", "Ti", "Ti", "Ti", "P", "P", "P", "P", "P", "P", "P", "Ti", "Ti", "Ti", "Ti", "Ti", "Ti", "Ti", "P", "P", "P", "P", "P", "P", "P", "Ti", "Ti", "Ti", "Ti", "Ti", "Ti", "Ti", "P", "P", "P", "P", "P", "P", "P", "Ti", "Ti", "Ti", "Ti", "Ti", "Ti", "Ti", "P", "P", "P", "P", "P", "P", "P", "Ti", "Ti", "Ti", "Ti", "Ti", "Ti", "Ti", "P", "P", "P", "P", "P", "P", "P", "Ti", "Ti", "Ti", "Ti", "Ti", "Ti", "Ti"], "cartesian_positions_angstrom": [[4.616, 0.889, -15.385], [11.864, 6.574, -15.369], [5.915, 7.762, -15.37], [5.303, 4.326, -15.369], [1.935, 3.174, -15.228], [8.6, 5.42, -15.225], [7.933, 2.076, -15.226], [6.577, 0.458, -13.999], [4.014, 2.804, -14.0], [7.876, 7.402, -13.996], [4.617, 6.224, -14.034], [10.663, 5.174, -13.888], [9.924, 1.516, -13.896], [7.118, 3.984, -13.89], [9.749, 6.982, -12.512], [6.008, 2.288, -12.514], [2.71, 1.398, -12.512], [6.522, 6.016, -12.382], [8.45, -0.019, -12.38], [3.496, 4.667, -12.385], [7.624, 4.507, -10.504], [9.207, 1.684, -10.505], [10.858, 4.469, -10.506], [6.11, 1.857, -10.35], [9.32, 7.106, -10.35], [3.031, 1.703, -10.35], [4.502, 4.467, -10.348], [12.384, 7.194, -10.346], [6.19, 6.997, -10.349], [9.231, 3.554, -10.017], [1.49, 0.811, -9.78], [6.109, 3.637, -9.78], [10.861, 6.218, -9.779], [4.615, 0.891, -9.756], [7.774, 6.216, -9.731], [7.653, 0.963, -9.73], [3.032, 3.487, -9.731], [4.616, 6.22, -9.699], [9.23, 3.555, -7.957], [6.144, 3.593, -7.87], [1.509, 0.862, -7.87], [10.808, 6.208, -7.869], [4.616, 0.89, -7.854], [7.722, 6.215, -7.85], [7.68, 0.916, -7.85], [3.059, 3.53, -7.851], [4.615, 6.219, -7.822], [9.261, 5.314, -7.281], [10.739, 2.648, -7.282], [7.691, 2.7, -7.281], [10.769, 7.99, -7.252], [3.073, 0.004, -7.253], [4.62, 2.669, -7.252], [3.086, 5.308, -7.233], [9.207, 0.004, -7.233], [6.168, 5.349, -7.234], [-0.006, 0.003, -5.338], [1.526, 2.66, -5.36], [3.079, 5.322, -5.337], [3.076, 0.002, -5.348], [4.618, 2.665, -5.348], [6.161, 5.335, -5.338], [6.154, -0.001, -5.348], [7.695, 2.68, -5.359], [9.242, 5.321, -5.359], [7.688, 0.899, -4.727], [9.231, 3.553, -4.724], [10.771, 6.216, -4.724], [1.537, 0.888, -4.724], [3.071, 3.544, -4.727], [4.616, 6.217, -4.718], [4.615, 0.888, -4.724], [6.155, 3.556, -4.724], [7.703, 6.217, -4.727], [7.692, 0.888, -2.831], [9.23, 3.553, -2.831], [10.768, 6.217, -2.831], [1.538, 0.888, -2.831], [3.077, 3.553, -2.831], [4.615, 6.217, -2.831], [4.615, 0.888, -2.831], [6.153, 3.553, -2.831], [7.692, 6.217, -2.831], [6.153, 1.776, -2.204], [7.692, 4.441, -2.204], [9.23, 7.105, -2.204], [9.23, 1.776, -2.204], [10.768, 4.441, -2.204], [12.307, 7.105, -2.204], [3.077, 1.776, -2.204], [4.615, 4.441, -2.204], [6.153, 7.105, -2.204], [6.153, 1.776, -0.317], [7.692, 4.441, -0.317], [9.23, 7.105, -0.317], [9.23, 1.776, -0.317], [10.768, 4.441, -0.317], [12.307, 7.105, -0.317], [3.077, 1.776, -0.317], [4.615, 4.441, -0.317], [6.153, 7.105, -0.317], [0.0, 0.0, 0.307], [1.538, 2.664, 0.307], [3.077, 5.329, 0.307], [3.077, 0.0, 0.307], [4.615, 2.664, 0.307], [6.153, 5.329, 0.307], [6.153, 0.0, 0.307], [7.692, 2.664, 0.307], [9.23, 5.329, 0.307], [0.0, 0.0, 2.2], [1.538, 2.664, 2.2], [3.077, 5.329, 2.2], [3.077, 0.0, 2.2], [4.615, 2.664, 2.2], [6.153, 5.329, 2.2], [6.153, 0.0, 2.2], [7.692, 2.664, 2.2], [9.23, 5.329, 2.2], [6.153, 1.776, 2.831], [7.692, 4.441, 2.831], [9.23, 7.105, 2.831], [9.23, 1.776, 2.831], [10.768, 4.441, 2.831], [12.307, 7.105, 2.831], [3.077, 1.776, 2.831], [4.615, 4.441, 2.831], [6.153, 7.105, 2.831], [6.153, 1.775, 4.721], [7.69, 4.44, 4.717], [9.232, 7.104, 4.721], [9.23, 1.772, 4.717], [10.77, 4.439, 4.718], [12.308, 7.103, 4.719], [3.077, 1.772, 4.721], [4.614, 4.439, 4.719], [6.153, 7.102, 4.719], [7.693, 0.886, 5.349], [9.229, 3.55, 5.339], [10.772, 6.213, 5.35], [1.536, 0.883, 5.349], [3.076, 3.55, 5.348], [4.615, 6.215, 5.35], [4.616, 0.886, 5.349], [6.154, 3.554, 5.349], [7.692, 6.214, 5.347], [9.228, 3.548, 7.22], [7.691, 6.219, 7.234], [4.614, 6.214, 7.238], [1.535, 0.872, 7.238], [3.08, 3.547, 7.237], [7.689, 0.881, 7.237], [6.145, 3.558, 7.239], [10.781, 6.217, 7.239], [4.618, 0.886, 7.241], [10.759, 2.658, 7.843], [9.235, 5.321, 7.847], [7.692, 2.665, 7.85], [4.615, 2.665, 7.854], [3.076, -0.005, 7.851], [10.774, 7.987, 7.858], [6.151, 5.339, 7.867], [3.088, 5.322, 7.872], [13.837, 7.981, 7.871], [10.743, 2.625, 9.725], [9.267, 5.325, 9.728], [7.667, 2.696, 9.736], [3.108, 0.003, 9.758], [4.607, 2.65, 9.762], [6.19, 5.358, 9.772], [6.149, 0.008, 9.768], [3.085, 5.273, 9.78], [9.198, 0.009, 9.778], [4.625, 0.89, 10.333], [6.142, 3.58, 10.371], [3.066, 3.506, 10.389], [1.531, 0.864, 10.375], [10.792, 6.203, 10.39], [7.724, 6.237, 10.406], [7.672, 0.898, 10.414], [9.228, 3.548, 10.47], [4.619, 6.212, 10.517], [6.086, 7.584, 12.138], [12.021, 6.724, 12.145], [5.246, 4.321, 12.193], [8.691, 5.409, 12.274], [1.999, 3.172, 12.276], [8.035, 2.062, 12.282], [4.692, 0.889, 12.396], [8.735, 0.148, 13.544], [3.316, 4.74, 13.541], [2.69, 1.249, 13.559], [6.028, 2.426, 13.574], [6.674, 5.752, 13.562], [9.992, 6.965, 13.575], [9.314, 3.553, 13.691], [4.021, 2.82, 14.954], [6.725, 0.497, 14.958], [4.698, 6.212, 14.957], [7.973, 7.322, 14.959], [9.993, 1.624, 14.991], [10.643, 5.097, 14.991], [7.318, 3.919, 14.994], [7.999, 2.011, 16.547], [2.074, 3.169, 16.543], [5.342, 4.306, 16.535], [11.964, 6.603, 16.537], [8.65, 5.455, 16.546], [6.025, 7.718, 16.537], [4.701, 0.883, 16.515], [7.331, 3.924, 18.113], [10.636, 5.075, 18.114], [4.701, 6.209, 18.119], [6.677, 0.5, 18.114], [7.998, 7.354, 18.113], [9.982, 1.638, 18.115], [4.042, 2.782, 18.114], [9.316, 3.545, 19.466], [3.382, 4.686, 19.473], [6.681, 5.829, 19.472], [8.656, 0.12, 19.472], [9.974, 6.972, 19.473], [2.725, 1.261, 19.474], [6.019, 2.402, 19.473], [8.0, 2.025, 20.827], [2.063, 3.166, 20.827], [5.362, 4.307, 20.828], [11.954, 6.591, 20.828], [8.658, 5.447, 20.827], [6.02, 7.732, 20.828], [4.702, 0.881, 20.828], [7.34, 3.924, 22.401], [10.635, 5.066, 22.401], [4.701, 6.208, 22.401], [6.681, 0.499, 22.401], [7.998, 7.348, 22.402], [9.976, 1.639, 22.401], [4.042, 2.782, 22.4], [8.002, 2.022, 23.972], [2.065, 3.163, 23.972], [5.362, 4.307, 23.972], [11.954, 6.592, 23.973], [8.659, 5.448, 23.974], [6.02, 7.73, 23.972], [4.704, 0.88, 23.971], [9.32, 3.544, 25.332], [3.382, 4.686, 25.327], [6.681, 5.825, 25.332], [8.659, 0.118, 25.333], [9.976, 6.97, 25.332], [2.726, 1.257, 25.327], [6.024, 2.404, 25.327], [7.345, 3.922, 26.69], [10.638, 5.068, 26.69], [4.702, 6.201, 26.684], [6.679, 0.502, 26.684], [7.998, 7.347, 26.69], [9.985, 1.64, 26.684], [4.045, 2.781, 26.676], [8.009, 2.017, 28.256], [2.08, 3.165, 28.26], [5.36, 4.288, 28.259], [11.954, 6.594, 28.256], [8.66, 5.445, 28.274], [6.017, 7.722, 28.256], [4.694, 0.886, 28.26], [7.322, 3.871, 29.828], [10.693, 5.073, 29.828], [4.678, 6.167, 29.819], [6.662, 0.538, 29.819], [7.964, 7.393, 29.828], [10.022, 1.634, 29.82], [4.044, 2.781, 29.845]]}, "structure_relaxed_in_r2scan": {"lattice_angstrom": [[9.23, 0.0, 0.0], [4.615, 7.993, 0.0], [4.028, -0.793, 46.472]], "species": ["P", "P", "P", "P", "P", "P", "P", "Ti", "Ti", "Ti", "Ti", "Ti", "Ti", "Ti", "P", "P", "P", "P", "P", "P", "Si", "Si", "Si", "Si", "Si", "Si", "Si", "Si", "Si", "C", "C", "C", "C", "C", "C", "C", "C", "C", "Si", "Si", "Si", "Si", "Si", "Si", "Si", "Si", "Si", "C", "C", "C", "C", "C", "C", "C", "C", "C", "Si", "Si", "Si", "Si", "Si", "Si", "Si", "Si", "Si", "C", "C", "C", "C", "C", "C", "C", "C", "C", "Si", "Si", "Si", "Si", "Si", "Si", "Si", "Si", "Si", "C", "C", "C", "C", "C", "C", "C", "C", "C", "Si", "Si", "Si", "Si", "Si", "Si", "Si", "Si", "Si", "C", "C", "C", "C", "C", "C", "C", "C", "C", "Si", "Si", "Si", "Si", "Si", "Si", "Si", "Si", "Si", "C", "C", "C", "C", "C", "C", "C", "C", "C", "Si", "Si", "Si", "Si", "Si", "Si", "Si", "Si", "Si", "C", "C", "C", "C", "C", "C", "C", "C", "C", "Si", "Si", "Si", "Si", "Si", "Si", "Si", "Si", "Si", "C", "C", "C", "C", "C", "C", "C", "C", "C", "Si", "Si", "Si", "Si", "Si", "Si", "Si", "Si", "Si", "C", "C", "C", "C", "C", "C", "C", "C", "C", "Ti", "Ti", "Ti", "Ti", "Ti", "Ti", "Ti", "P", "P", "P", "P", "P", "P", "P", "Ti", "Ti", "Ti", "Ti", "Ti", "Ti", "Ti", "P", "P", "P", "P", "P", "P", "P", "Ti", "Ti", "Ti", "Ti", "Ti", "Ti", "Ti", "P", "P", "P", "P", "P", "P", "P", "Ti", "Ti", "Ti", "Ti", "Ti", "Ti", "Ti", "P", "P", "P", "P", "P", "P", "P", "Ti", "Ti", "Ti", "Ti", "Ti", "Ti", "Ti", "P", "P", "P", "P", "P", "P", "P", "Ti", "Ti", "Ti", "Ti", "Ti", "Ti", "Ti", "P", "P", "P", "P", "P", "P", "P", "Ti", "Ti", "Ti", "Ti", "Ti", "Ti", "Ti"], "cartesian_positions_angstrom": [[4.627, 0.904, -15.361], [11.856, 6.565, -15.332], [5.909, 7.802, -15.35], [5.345, 4.348, -15.332], [1.957, 3.192, -15.247], [8.615, 5.446, -15.224], [7.936, 2.096, -15.232], [6.589, 0.471, -13.97], [4.026, 2.823, -13.984], [7.868, 7.426, -13.976], [4.624, 6.242, -13.99], [10.662, 5.135, -13.845], [9.917, 1.581, -13.905], [7.172, 4.014, -13.846], [9.75, 6.996, -12.517], [6.009, 2.304, -12.51], [2.708, 1.421, -12.516], [6.514, 6.048, -12.397], [8.469, 0.046, -12.368], [3.516, 4.68, -12.396], [7.634, 4.482, -10.527], [9.2, 1.678, -10.491], [10.838, 4.457, -10.525], [6.107, 1.854, -10.349], [9.316, 7.1, -10.355], [3.027, 1.705, -10.352], [4.499, 4.46, -10.343], [12.378, 7.194, -10.344], [6.196, 6.99, -10.343], [9.227, 3.537, -9.989], [1.493, 0.806, -9.774], [6.108, 3.63, -9.773], [10.854, 6.21, -9.78], [4.61, 0.886, -9.758], [7.776, 6.202, -9.735], [7.643, 0.956, -9.714], [3.027, 3.485, -9.731], [4.613, 6.218, -9.701], [9.229, 3.546, -7.958], [6.14, 3.59, -7.874], [1.51, 0.854, -7.872], [10.806, 6.204, -7.877], [4.612, 0.885, -7.861], [7.724, 6.207, -7.859], [7.673, 0.915, -7.844], [3.054, 3.526, -7.856], [4.613, 6.216, -7.829], [9.26, 5.309, -7.275], [10.74, 2.641, -7.272], [7.686, 2.696, -7.269], [10.764, 7.986, -7.245], [3.073, -0.005, -7.25], [4.614, 2.664, -7.249], [3.085, 5.305, -7.232], [9.203, 0.0, -7.229], [6.166, 5.347, -7.232], [-0.008, 0.0, -5.34], [1.524, 2.656, -5.36], [3.077, 5.32, -5.342], [3.075, -0.002, -5.351], [4.615, 2.664, -5.351], [6.158, 5.333, -5.342], [6.151, -0.004, -5.348], [7.692, 2.678, -5.359], [9.241, 5.318, -5.362], [7.686, 0.896, -4.726], [9.23, 3.551, -4.723], [10.77, 6.214, -4.723], [1.535, 0.884, -4.723], [3.07, 3.544, -4.726], [4.614, 6.216, -4.717], [4.614, 0.887, -4.724], [6.152, 3.555, -4.723], [7.701, 6.214, -4.727], [7.692, 0.888, -2.831], [9.23, 3.553, -2.831], [10.768, 6.217, -2.831], [1.538, 0.888, -2.831], [3.077, 3.553, -2.831], [4.615, 6.217, -2.831], [4.615, 0.888, -2.831], [6.153, 3.553, -2.831], [7.692, 6.217, -2.831], [6.153, 1.776, -2.204], [7.692, 4.441, -2.204], [9.23, 7.105, -2.204], [9.23, 1.776, -2.204], [10.768, 4.441, -2.204], [12.307, 7.105, -2.204], [3.077, 1.776, -2.204], [4.615, 4.441, -2.204], [6.153, 7.105, -2.204], [6.153, 1.776, -0.317], [7.692, 4.441, -0.317], [9.23, 7.105, -0.317], [9.23, 1.776, -0.317], [10.768, 4.441, -0.317], [12.307, 7.105, -0.317], [3.077, 1.776, -0.317], [4.615, 4.441, -0.317], [6.153, 7.105, -0.317], [0.0, 0.0, 0.307], [1.538, 2.664, 0.307], [3.077, 5.329, 0.307], [3.077, 0.0, 0.307], [4.615, 2.664, 0.307], [6.153, 5.329, 0.307], [6.153, 0.0, 0.307], [7.692, 2.664, 0.307], [9.23, 5.329, 0.307], [0.0, 0.0, 2.2], [1.538, 2.664, 2.2], [3.077, 5.329, 2.2], [3.077, 0.0, 2.2], [4.615, 2.664, 2.2], [6.153, 5.329, 2.2], [6.153, 0.0, 2.2], [7.692, 2.664, 2.2], [9.23, 5.329, 2.2], [6.153, 1.776, 2.831], [7.692, 4.441, 2.831], [9.23, 7.105, 2.831], [9.23, 1.776, 2.831], [10.768, 4.441, 2.831], [12.307, 7.105, 2.831], [3.077, 1.776, 2.831], [4.615, 4.441, 2.831], [6.153, 7.105, 2.831], [6.154, 1.778, 4.724], [7.692, 4.442, 4.72], [9.232, 7.106, 4.723], [9.231, 1.776, 4.721], [10.77, 4.442, 4.721], [12.308, 7.106, 4.723], [3.078, 1.776, 4.724], [4.615, 4.442, 4.723], [6.154, 7.105, 4.723], [7.695, 0.889, 5.35], [9.23, 3.554, 5.343], [10.771, 6.215, 5.35], [1.536, 0.888, 5.35], [3.075, 3.555, 5.349], [4.615, 6.218, 5.35], [4.617, 0.888, 5.346], [6.155, 3.556, 5.349], [7.693, 6.216, 5.348], [9.231, 3.554, 7.228], [7.69, 6.225, 7.24], [4.616, 6.219, 7.244], [1.539, 0.879, 7.243], [3.084, 3.553, 7.242], [7.692, 0.883, 7.243], [6.146, 3.561, 7.242], [10.781, 6.223, 7.244], [4.619, 0.89, 7.239], [10.763, 2.664, 7.852], [9.234, 5.328, 7.853], [7.695, 2.669, 7.851], [4.616, 2.668, 7.853], [3.078, 0.001, 7.854], [10.774, 7.993, 7.858], [6.15, 5.342, 7.871], [3.088, 5.331, 7.877], [13.844, 7.986, 7.879], [10.757, 2.64, 9.739], [9.256, 5.339, 9.738], [7.672, 2.692, 9.737], [3.106, 0.014, 9.763], [4.617, 2.652, 9.763], [6.19, 5.349, 9.779], [6.149, 0.011, 9.771], [3.076, 5.283, 9.787], [9.204, 0.023, 9.791], [4.627, 0.893, 10.328], [6.155, 3.571, 10.369], [3.082, 3.522, 10.394], [1.54, 0.886, 10.385], [10.78, 6.212, 10.397], [7.71, 6.243, 10.406], [7.676, 0.901, 10.409], [9.23, 3.558, 10.48], [4.621, 6.216, 10.525], [6.073, 7.548, 12.118], [12.032, 6.674, 12.158], [5.228, 4.33, 12.188], [8.709, 5.391, 12.266], [1.966, 3.158, 12.274], [8.022, 2.102, 12.263], [4.691, 0.871, 12.389], [8.727, 0.149, 13.517], [3.313, 4.719, 13.549], [2.689, 1.24, 13.538], [6.021, 2.418, 13.55], [6.672, 5.745, 13.555], [9.991, 6.954, 13.57], [9.31, 3.548, 13.697], [4.025, 2.803, 14.955], [6.709, 0.507, 14.961], [4.694, 6.21, 14.955], [7.976, 7.325, 14.958], [9.988, 1.616, 14.982], [10.643, 5.089, 14.993], [7.299, 3.912, 14.988], [7.993, 2.008, 16.525], [2.072, 3.161, 16.526], [5.341, 4.3, 16.514], [11.96, 6.598, 16.514], [8.646, 5.451, 16.527], [6.021, 7.719, 16.514], [4.699, 0.879, 16.496], [7.33, 3.925, 18.087], [10.637, 5.07, 18.089], [4.701, 6.207, 18.091], [6.676, 0.498, 18.09], [7.996, 7.348, 18.093], [9.981, 1.639, 18.088], [4.043, 2.784, 18.094], [9.314, 3.543, 19.446], [3.381, 4.685, 19.454], [6.677, 5.828, 19.453], [8.654, 0.117, 19.451], [9.971, 6.969, 19.452], [2.722, 1.258, 19.453], [6.017, 2.399, 19.453], [7.996, 2.019, 20.818], [2.061, 3.159, 20.82], [5.359, 4.301, 20.819], [11.949, 6.587, 20.819], [8.653, 5.441, 20.819], [6.016, 7.729, 20.819], [4.697, 0.876, 20.82], [7.337, 3.924, 22.38], [10.631, 5.067, 22.38], [4.697, 6.209, 22.381], [6.677, 0.5, 22.381], [7.994, 7.351, 22.382], [9.973, 1.641, 22.38], [4.039, 2.783, 22.382], [7.997, 2.018, 23.946], [2.06, 3.161, 23.944], [5.359, 4.301, 23.944], [11.951, 6.587, 23.945], [8.654, 5.444, 23.943], [6.016, 7.727, 23.945], [4.7, 0.878, 23.945], [9.316, 3.545, 25.31], [3.381, 4.686, 25.31], [6.68, 5.826, 25.31], [8.655, 0.118, 25.314], [9.973, 6.968, 25.31], [2.722, 1.258, 25.308], [6.021, 2.405, 25.31], [7.344, 3.928, 26.673], [10.63, 5.07, 26.675], [4.705, 6.204, 26.674], [6.669, 0.504, 26.673], [7.996, 7.35, 26.674], [9.981, 1.648, 26.674], [4.043, 2.783, 26.676], [8.009, 2.017, 28.231], [2.076, 3.172, 28.239], [5.364, 4.291, 28.238], [11.952, 6.597, 28.23], [8.659, 5.448, 28.25], [6.01, 7.724, 28.232], [4.687, 0.884, 28.238], [7.361, 3.883, 29.794], [10.671, 5.098, 29.792], [4.676, 6.185, 29.793], [6.677, 0.533, 29.786], [7.949, 7.36, 29.797], [10.011, 1.632, 29.79], [4.04, 2.787, 29.818]]}}], "notes_on_the_results": {"notes": ["the search could add or remove atoms at the chemical potentials given, as if from a reservoir, and the interface energy includes what that gained; had the two crystals been their only source, with pure elements left over, the same cells would give 2.34 J/m², or less if those elements reacted in turn"]}, "run_times": ["structure search with the learned potential PET-MAD, 2 runs (108 to 273 atoms): 555 to 907 s each on 16 vCPUs (AMD EPYC, Intel Xeon).", "r²SCAN relaxation in our DFT code, 2 runs (108 to 273 atoms): 116 to 424 s each on 16 vCPUs (Intel Xeon).", "r²SCAN single point in our DFT code (108 atoms): 381 s on 16 vCPUs (Intel Xeon).", "r²SCAN single point in our DFT code (273 atoms): 374 s on 60 vCPUs (Intel Xeon)."]}